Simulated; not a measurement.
{"formula": "Ca6Au2NS", "space_group": "P2_1/c", "property": "Mössbauer parameters", "of": {"nucleus": "197Au"}, "method": {"name": "r²SCAN+rVV10", "program": "dft", "known_error": "Those of linear gold(I) were 11 to 38% too small, and those of square-planar gold(III) up to 1.9 mm/s off, most of all where the measured one is near zero."}, "notes": ["Spin–orbit coupling is left out, which can move the gradients at and beside Au. In our tests it moved some heavy elements' by next to nothing, and Bi's in Bi₂Se₃ by over half.", "Where the asymmetry is near 1, the signs and Vzz's axis say little.", "The line was fitted to shifts from −1.47 to +2.45 mm/s, so one outside that range may be further off."], "structure": {"cell": {"a": 6.841, "b": 7.308, "c": 11.989, "beta": 124.16}, "sites": [["Ca", "4e", 0.1385, 0.0247, 0.233], ["Ca", "4e", 0.2248, 0.7159, 0.049], ["Ca", "4e", 0.3362, 0.1812, 0.0467], ["Au", "4e", 0.2768, 0.0724, 0.7498], ["N", "2a", 0, 0, 0], ["S", "2d", 0.5, 0, 0.5]], "relaxed_in": "r²SCAN+rVV10", "starting_structure": "a calculated one from the Alexandria database"}, "values": {"sites": {"Au": {"isomer_shift_mm_per_s": null, "quadrupole_splitting_mm_per_s": 1.48, "Vzz_1e21_V_per_m2": 12.3, "asymmetry": 0.93, "Vzz_axis": "at 60° to its shortest bond (to Ca)"}}}, "ground_state": {"method": "r²SCAN+rVV10", "program": "dft", "energy_above_hull_meV_per_atom": 100, "magnetic_order": "none"}, "notes_on_the_results": {"notes": ["The parameters are for atoms at rest. Velocities are for the γ ray of 77.3 keV. The splitting has the sign of eQVzz, for the ground level's tabulated quadrupole moment Q of +547 mb (Stone, IAEA, INDC(NDS)-0833, 2021).", "At Au the isomer shift comes out as +6.70 mm/s.", "At Au, a coarser mesh of k-points changes the quadrupole splitting by 0.11 mm/s.", "By Löwdin's projections in the DFT code, Au's d orbitals hold 9.71 electrons, and dxy + dx²−y² − (dxz + dyz)/2 − dz² is 0.00, with z along the axis of Vzz. These counts move charge from anions to cations, so they compare only between sites with like neighbours, and to about 0.03 electron. A positive imbalance makes Vzz more positive, but uneven p orbitals, which aren't counted, often outweigh it.", "The isomer shift is against a source in Pt, from the density at the nucleus by a straight line that is fitted to the measured shifts of 12 sites. It misses those by nearly a fifth of their range, so the shift isn't given as a value."]}, "run_times": {"this_property": ["r²SCAN+rVV10 single point with electric field gradients (20 atoms, 420 k-points): 3.4 min on 16 vCPUs (Intel Xeon).", "r²SCAN+rVV10 single point with electric field gradients on a coarser k-mesh as a check (20 atoms, 200 k-points): 2.5 min on 4 vCPUs (Intel Xeon).", "r²SCAN+rVV10 single point (20 atoms, 200 k-points): 18 s on 16 vCPUs (AMD EPYC).", "Together these used 70 vCPU-minutes."]}}